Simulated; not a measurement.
{"stack_from_the_bottom_up": "Ir(111) | NiAl(110)", "subject": "The electrical resistance and the adhesion of a clean, sharp join of two conductors, as at the floor of a via in a chip's wiring.", "series": ["Sharp joins with Ir(111) (what changes is the other conductor, and with it the match of the lattices)", "Sharp joins with NiAl(110) (what changes is the other conductor, and with it the match of the lattices)"], "method": {"structure": "Plane-wave PAW r²SCAN in our DFT code, at 0 K, with a smooth cutoff centred on 570 eV and no spin–orbit coupling. The slab has 135 atoms and 82 Å², with vacuum beyond it and a dipole correction. Its crystals share one plane lattice, at which each bulk was relaxed along the normal. Each lead's outer planes keep that bulk's spacing, and the upper ones move as one block. The rest was relaxed with 10 k-points in the plane and 0.2 eV of Gaussian smearing, without spin.", "search": "The learned potentials PET-MAD-XS and PET-MAD proposed forms, in 360 relaxations and short anneals. Those varied each crystal's translation and twin, and the number of each lead's atoms at its face (by whole formula units), which come from or go to its bulk. 2 of 2 independent searches ended within 0.01 J/m² of PET-MAD's lowest. r²SCAN relaxed 3 forms, and the lowest that kept both leads' crystals whole is given. The faces, their terminations and orientation, and the repeat were chosen, and not searched. The interfaces were kept sharp, so mixing and reaction weren't tried.", "resistance": "Landauer transmission at zero bias between two semi-infinite perfect crystals, from plane-wave PAW DFT in our DFT code, in r²SCAN, PBEsol, LAK (the meta-GGA of Lebeda, Aschebrock and Kümmel) and PBEsol+SOC (with spin–orbit coupling), all on one structure. The junction's potential comes from a slab of 270 atoms, with about 15 Å or more of each crystal, k-points that span 38 Å or more, a Gaussian smearing of 0.1 eV and no search for lower electronic states. Each crystal's potential comes from a bulk run of its own. The plane waves fade out smoothly around 570 eV in r²SCAN, 360 eV in PBEsol, 570 eV in LAK and 360 eV in PBEsol+SOC. The conductance per area, G, is averaged over the electrons' energies at 300 K, with the atoms at rest, and is summed over 58 inequivalent k-points in r²SCAN, on a fixed mesh of 14×8. With G₁ and G₂ the perfect crystals' ballistic conductances, the specific resistance is 1/G − (1/G₁ + 1/G₂)/2, a formula that takes the arriving electrons' directions to be randomised. 1 fΩ m² is 10⁻¹⁵ Ω m².", "adhesion": "The work of adhesion parts two materials. A bare lead is left with a perfect, pure face, for which any atoms come from or go to its bulk. Each half keeps the stack's plane lattice, and was shaken and relaxed by r²SCAN, with no search for reconstructions. The energies are single points with 22 k-points and 0.15 eV of smearing, extrapolated to none, each with a search for lower electronic states, which tries other magnetic orders in r²SCAN only. PBEsol and RPBE use r²SCAN's structures, scaled evenly to their own mean volume of the two leads."}, "checks_and_errors": {"resistance": "This method missed its lab check. On sharp joins of 27 pairs of elemental metals, the main method differed from the resistances measured in cold, mostly sputtered multilayers by a factor of 1.8 on average, with 16 too high, and several off by over threefold. A magnet counted by a quarter of the sum of its two spins' resistances. Without the 4 pairs that mix most in those samples the mean factor was 1.6. Where two pairs' measurements differ by over 75%, it ordered them rightly 83% of the time. Through a layer of h-BN it was many orders of magnitude under the one measurement, whose transferred sheet may not have been in clean contact. We found no usable measurement for a conducting liner, a residue or a compound's join. As a second code, SIESTA with TBtrans repeated 88 of our smaller junctions in PBEsol, on the same structures and by the same formula. Of those, 53 had a liner or residue, and 81 were drawn at random. It gave no result on 2 more. It hadn't finished 2 more. Our DFT code's whole resistance differed from SIESTA's by a median 1.9%, and by at most 17%.", "adhesion": "Works of adhesion missed our lab check, on 12 similar pairs, nearly all with Cu. Clean cells at 0 K differed from the measurements, most of which were made hot, by 99% of their size on average (10 too high).", "our_tests_of_these_stacks": "In 12 stacks, longer leads with refined k-points moved the resistance by under 4%, but by 9% through graphene. In eight, denser k-points moved the work by under 1%. Relaxing 4 Å more of each lead moved the work by up to 3%, and the resistance by up to 4% in six joins and by 5, 9 and 21% through three crystalline films. In 12 joins drawn at random, a search of twice the effort from another seed found a form over 0.01 J/m² lower once, by 0.02 J/m². Another orientation can change both values far more. ", "limits": "A real join is often rough, mixed or contaminated. A small repeat has no widely spaced misfit dislocations, and fixes the crystals' orientation and strain."}, "layers_in_r²SCAN": {"lower Ir": {"crystal": "fcc", "surface_cells": 13, "principal_strains_in_the_plane_percent": [0.1, -1.3], "strain_along_the_normal_percent": 0.3}, "upper NiAl": {"crystal": "CsCl type", "surface_cells": 7, "principal_strains_in_the_plane_percent": [1.4, -0.1], "strain_along_the_normal_percent": -0.6, "least_angle_between_its_closest_rows_and_those_of_the_crystal_below_deg": 0}, "atoms_added_to_the_lower_and_the_upper_lead's_perfect_face": [0, 0]}, "resistance": {"by_method": {"r²SCAN": {"specific_resistance_fOhm_m2": 0.75, "conductance_per_fOhm_m2": 0.6673, "perfect_crystal's_ballistic_conductance_per_fOhm_m2": {"lower Ir": 1.91, "upper NiAl": 1.03}, "percent_of_channels_reflected": {"lower Ir": 65.1, "upper NiAl": 35.0}, "percent_that_must_reflect_for_want_of_a_channel_at_the_same_wavevector_of_this_cell": {"lower Ir": 46.0, "upper NiAl": 0.0}, "change_in_the_resistance_on_every_other_k_point_percent": 1.4}, "PBEsol": {"specific_resistance_fOhm_m2": 0.742, "conductance_per_fOhm_m2": 0.6727, "perfect_crystal's_ballistic_conductance_per_fOhm_m2": {"lower Ir": 1.93, "upper NiAl": 1.03}, "percent_of_channels_reflected": {"lower Ir": 65.1, "upper NiAl": 34.8}, "percent_that_must_reflect_for_want_of_a_channel_at_the_same_wavevector_of_this_cell": {"lower Ir": 47.0, "upper NiAl": 0.0}, "change_in_the_resistance_on_every_other_k_point_percent": 1.1}, "LAK": {"specific_resistance_fOhm_m2": 0.773, "conductance_per_fOhm_m2": 0.6541, "perfect_crystal's_ballistic_conductance_per_fOhm_m2": {"lower Ir": 1.88, "upper NiAl": 1.02}, "percent_of_channels_reflected": {"lower Ir": 65.2, "upper NiAl": 36.0}, "percent_that_must_reflect_for_want_of_a_channel_at_the_same_wavevector_of_this_cell": {"lower Ir": 46.0, "upper NiAl": 0.0}, "change_in_the_resistance_on_every_other_k_point_percent": 1.1}, "PBEsol+SOC": {"specific_resistance_fOhm_m2": 0.752, "conductance_per_fOhm_m2": 0.6621, "perfect_crystal's_ballistic_conductance_per_fOhm_m2": {"lower Ir": 1.84, "upper NiAl": 1.03}, "percent_of_channels_reflected": {"lower Ir": 64.0, "upper NiAl": 35.6}, "percent_that_must_reflect_for_want_of_a_channel_at_the_same_wavevector_of_this_cell": {"lower Ir": 44.0, "upper NiAl": 0.0}, "change_in_the_resistance_on_every_other_k_point_percent": 0.5}}, "range_across_methods_as_percent_of_their_mean": 4.1, "what_it_adds_to_a_via_of_10_by_10_nm_in_r²SCAN_ohm": 7.5, "specific_resistance_if_the_join_scattered_every_electron_at_random_from_r²SCAN's_leads_fOhm_m2": 0.749}, "adhesion": {"lower Ir | upper NiAl": {"work_of_adhesion_J_m2": {"r²SCAN": 4.28, "PBEsol": 4.44, "RPBE": 3.54}, "work_functions_of_the_parted_faces_in_r²SCAN_eV": {"lower half": 5.57, "upper half": 4.85}}}, "with_copper_for_comparison": {"Cu(111) | Ir(111)": {"specific_resistance_fOhm_m2": {"r²SCAN": 0.486, "PBEsol": 0.488, "LAK": 0.503, "PBEsol+SOC": 0.496}, "work_of_adhesion_J_m2": {"r²SCAN": 3.39, "PBEsol": 3.57, "RPBE": 2.62}}, "Cu(111) | NiAl(110)": {"specific_resistance_fOhm_m2": {"r²SCAN": 0.364, "PBEsol": 0.358, "LAK": 0.374}, "work_of_adhesion_J_m2": {"r²SCAN": 2.78, "PBEsol": 2.93, "RPBE": 2.12}}}, "bonds_and_charges_in_r²SCAN": {"lower Ir | upper NiAl": {"spacing_of_the_two_first_layers_A": 2.16, "their_ranges_of_heights_A": [0.15, 0.16], "pairs_of_the_two_materials": {"Ir-Al": {"shortest_A": 2.49, "within_3.14_A": {"per_nm2": 24.3, "mean_A": 2.65}}, "Ir-Ni": {"shortest_A": 2.54, "within_3.25_A": {"per_nm2": 25.5, "mean_A": 2.72}}}, "atoms_at_the_interface": {"lower Ir": {"Ir": {"atoms": 13, "mean_bader_charge_e": -0.5}}, "upper NiAl": {"Ni": {"atoms": 7, "mean_bader_charge_e": -1.24}, "Al": {"atoms": 7, "mean_bader_charge_e": 2.08}}}}, "the leads' deeper relaxed planes": {"lower Ir": {"Ir": {"atoms": 26, "mean_bader_charge_e": 0.01}}, "upper NiAl": {"Ni": {"atoms": 14, "mean_bader_charge_e": -1.89}, "Al": {"atoms": 14, "mean_bader_charge_e": 1.93}}}, "net_bader_charge_e_per_nm2": {"lower Ir": -7.7, "upper NiAl": 7.7}}, "structure": {"about": "The relaxed slab. Its first 26 atoms and its next 28 are perfect crystal, which the lower and the upper lead continue.", "cell_A": [[7.104, 0.0, 0.0], [2.4536, 11.5715, 0.0], [0.0, 0.0, 33.0]], "atoms_A": [["Ir", 3.033, 4.749, 8.727], ["Ir", 2.506, 7.419, 8.727], ["Ir", 9.084, 10.089, 8.727], ["Ir", 6.103, 1.188, 8.727], ["Ir", 5.577, 3.858, 8.727], ["Ir", 5.05, 6.529, 8.727], ["Ir", 4.523, 9.199, 8.727], ["Ir", 1.543, 0.298, 8.727], ["Ir", 1.016, 2.968, 8.727], ["Ir", 7.593, 5.639, 8.727], ["Ir", 7.067, 8.309, 8.727], ["Ir", 6.54, 10.979, 8.727], ["Ir", 3.56, 2.078, 8.727], ["Ir", 2.015, 5.936, 6.5], ["Ir", 8.592, 8.606, 6.5], ["Ir", 8.066, 11.276, 6.5], ["Ir", 5.085, 2.375, 6.5], ["Ir", 4.559, 5.046, 6.5], ["Ir", 4.032, 7.716, 6.5], ["Ir", 3.505, 10.386, 6.5], ["Ir", 0.525, 1.485, 6.5], ["Ir", 7.102, 4.155, 6.5], ["Ir", 6.576, 6.826, 6.5], ["Ir", 6.049, 9.496, 6.5], ["Ir", 3.069, 0.595, 6.5], ["Ir", 2.542, 3.265, 6.5], ["Ni", 5.88, 8.725, 23.572], ["Ni", 1.083, 0.46, 23.572], ["Ni", 5.843, 3.766, 23.572], ["Ni", 3.5, 7.072, 23.572], ["Ni", 8.26, 10.378, 23.572], ["Ni", 3.463, 2.113, 23.572], ["Ni", 8.224, 5.419, 23.572], ["Al", 5.898, 11.205, 23.572], ["Al", 1.101, 2.939, 23.572], ["Al", 5.862, 6.246, 23.572], ["Al", 3.518, 9.552, 23.572], ["Al", 5.825, 1.286, 23.572], ["Al", 3.481, 4.593, 23.572], ["Al", 8.242, 7.899, 23.572], ["Ni", 4.708, 10.378, 25.586], ["Ni", 7.015, 2.113, 25.586], ["Ni", 4.672, 5.419, 25.586], ["Ni", 2.328, 8.725, 25.586], ["Ni", 4.635, 0.46, 25.586], ["Ni", 2.291, 3.766, 25.586], ["Ni", 7.052, 7.072, 25.586], ["Al", 2.273, 1.286, 25.586], ["Al", 7.033, 4.593, 25.586], ["Al", 4.69, 7.899, 25.586], ["Al", 9.45, 11.205, 25.586], ["Al", 4.653, 2.939, 25.586], ["Al", 2.31, 6.246, 25.586], ["Al", 7.07, 9.552, 25.586], ["Ir", 6.081, 1.174, 15.413], ["Ir", 5.569, 3.896, 15.462], ["Ir", 5.067, 6.536, 15.367], ["Ir", 4.505, 9.213, 15.358], ["Ir", 1.513, 0.261, 15.413], ["Ir", 1.007, 2.971, 15.418], ["Ir", 7.604, 5.694, 15.391], ["Ir", 7.053, 8.295, 15.336], ["Ir", 6.511, 10.969, 15.392], ["Ir", 3.534, 2.077, 15.487], ["Ir", 3.045, 4.767, 15.399], ["Ir", 2.513, 7.459, 15.35], ["Ir", 9.049, 10.056, 15.36], ["Ir", 5.074, 2.371, 13.183], ["Ir", 4.548, 5.035, 13.161], ["Ir", 4.023, 7.711, 13.149], ["Ir", 3.471, 10.382, 13.13], ["Ir", 0.506, 1.485, 13.203], ["Ir", 7.099, 4.148, 13.184], ["Ir", 6.558, 6.814, 13.121], ["Ir", 6.024, 9.497, 13.158], ["Ir", 3.045, 0.596, 13.158], ["Ir", 2.531, 3.259, 13.199], ["Ir", 2.014, 5.929, 13.163], ["Ir", 8.564, 8.597, 13.116], ["Ir", 8.038, 11.28, 13.18], ["Ir", 4.051, 3.557, 10.944], ["Ir", 3.526, 6.221, 10.929], ["Ir", 2.994, 8.9, 10.924], ["Ir", 0.009, 0.009, 10.94], ["Ir", 6.589, 2.67, 10.943], ["Ir", 6.072, 5.332, 10.932], ["Ir", 5.539, 8.007, 10.925], ["Ir", 5.006, 10.687, 10.933], ["Ir", 2.029, 1.786, 10.946], ["Ir", 1.507, 4.443, 10.938], ["Ir", 8.088, 7.113, 10.922], ["Ir", 7.55, 9.796, 10.931], ["Ir", 4.569, 0.896, 10.939], ["Ni", 2.303, 3.702, 17.618], ["Ni", 7.002, 7.023, 17.575], ["Ni", 4.773, 10.457, 17.562], ["Ni", 6.979, 2.147, 17.635], ["Ni", 4.631, 5.338, 17.587], ["Ni", 2.378, 8.759, 17.572], ["Ni", 4.623, 0.549, 17.588], ["Al", 2.254, 6.186, 17.476], ["Al", 7.126, 9.587, 17.484], ["Al", 2.249, 1.317, 17.564], ["Al", 7.024, 4.541, 17.521], ["Al", 4.676, 7.879, 17.488], ["Al", 9.48, 11.272, 17.5], ["Al", 4.649, 2.932, 17.59], ["Ni", 8.189, 5.435, 19.531], ["Ni", 5.902, 8.723, 19.476], ["Ni", 1.099, 0.44, 19.566], ["Ni", 5.833, 3.784, 19.583], ["Ni", 3.471, 7.073, 19.485], ["Ni", 8.305, 10.369, 19.509], ["Ni", 3.456, 2.106, 19.595], ["Al", 8.241, 7.898, 19.51], ["Al", 5.931, 11.205, 19.556], ["Al", 1.09, 2.941, 19.585], ["Al", 5.831, 6.242, 19.541], ["Al", 3.553, 9.556, 19.528], ["Al", 5.832, 1.284, 19.582], ["Al", 3.454, 4.592, 19.571], ["Ni", 7.051, 7.079, 21.557], ["Ni", 4.714, 10.371, 21.561], ["Ni", 7.013, 2.114, 21.583], ["Ni", 4.669, 5.422, 21.566], ["Ni", 2.332, 8.721, 21.554], ["Ni", 4.633, 0.46, 21.573], ["Ni", 2.29, 3.765, 21.579], ["Al", 7.077, 9.549, 21.541], ["Al", 2.269, 1.279, 21.578], ["Al", 7.034, 4.602, 21.57], ["Al", 4.691, 7.899, 21.535], ["Al", 9.452, 11.196, 21.563], ["Al", 4.652, 2.942, 21.579], ["Al", 2.306, 6.25, 21.549]]}, "run_times": ["r²SCAN relaxation of a bulk crystal, in our DFT code (1 atoms): 6 s on 8 vCPUs (AMD EPYC).", "r²SCAN relaxation of a bulk crystal, in our DFT code (2 atoms): 9 s on 16 vCPUs (AMD EPYC).", "r²SCAN relaxation of the bulk crystals on their common plane lattice, in our DFT code (2 atoms): 148 s on 16 vCPUs (Intel Xeon).", "search for the stack's forms with the learned potentials PET-MAD-XS and PET-MAD, 2 runs (135 atoms): 564 to 966 s each on 16 vCPUs (AMD EPYC).", "r²SCAN relaxation of the stack, in our DFT code, 3 runs (134 to 135 atoms): 637 to 1,419 s each on 16 vCPUs (AMD EPYC, AMD EPYC 9755, Intel Xeon).", "r²SCAN single point of a strained bulk crystal, in our DFT code (1 atoms): 46 s on 16 vCPUs (AMD EPYC 9R45).", "r²SCAN single point, in our DFT code (135 atoms): 96 s on one H100.", "r²SCAN relaxation of one of the parted halves, in our DFT code, 2 runs (65 to 70 atoms): 155 to 486 s each on 16 vCPUs (Intel Xeon).", "r²SCAN single point, in our DFT code, 2 runs (65 to 70 atoms): 848 to 2,398 s each on 16 vCPUs (Intel Xeon).", "PBEsol relaxation of a bulk crystal, in our DFT code (1 atoms): 5 s on 8 vCPUs (AMD EPYC).", "PBEsol relaxation of a bulk crystal, in our DFT code (2 atoms): 12 s on 16 vCPUs (AMD EPYC).", "PBEsol single point, in our DFT code, 2 runs (65 to 70 atoms): 494 to 1,079 s each on 16 vCPUs (Intel Xeon).", "RPBE relaxation of a bulk crystal, in our DFT code (1 atoms): 5 s on 8 vCPUs (AMD EPYC).", "RPBE relaxation of a bulk crystal, in our DFT code (2 atoms): 18 s on 16 vCPUs (AMD EPYC).", "RPBE single point, in our DFT code, 2 runs (65 to 70 atoms): 357 to 504 s each on 16 vCPUs (AMD EPYC, Intel Xeon).", "PBEsol single point, in our DFT code (135 atoms): 1,579 s on 32 vCPUs (Intel Xeon).", "RPBE single point, in our DFT code (135 atoms): 584 s on 32 vCPUs (AMD EPYC).", "r²SCAN transmission in our DFT code (270 atoms): 218 s on one H100.", "PBEsol transmission in our DFT code (270 atoms): 113 s on one H100.", "LAK transmission in our DFT code (270 atoms): 218 s on one H100.", "PBEsol+SOC transmission in our DFT code (270 atoms): 684 s on one H100."]}